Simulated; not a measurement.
{"formula": "Ag2S2O7", "space_group": "P-1", "property": "orbital make-up of the electronic states", "method": {"name": "r²SCAN, with Löwdin's projections of the states", "program": "our DFT code", "known_error": "In our tests on 61 crystals, our DFT code and VASP agreed within 0.05 eV on a centre and 1 point on a share nine times in ten, but another choice of orbitals often changes a share by 10 to 60% of itself, and typically moves a centre by 0.1 eV, or by 0.3 for an early metal's d and 0.7 for a metal's p."}, "notes": ["Our DFT code projects the states on free atoms' orbitals, made orthogonal by Löwdin's method, and our own script averages over energy, so counts and shares are approximate.", "A shell's centre is the mean energy of the middle 80% of its filled states, over all its element's atoms, and its marks are the means around their 10% and 90% points. Its count includes its share of the bonds, so a formally empty shell has one too.", "What a shell has below the lowest energy that is counted, as in the 2s bands of N, O and F, is left out, so its count can be short.", "Energies are from the valence-band top, and states are counted down to −12 eV. A shell may have gaps between its marks, so its centre is a mean and needn't be a level. Weight in a distant band can pull a mark far out, and the centre too.", "The shares of the highest filled and the lowest empty state are means over any states that are degenerate with them. Those within 0.3 eV can differ, since a flatter band nearby can outweigh that state.", "The remaining notes are on the crystal's structure and ground state.", "A crystal with this formula and space group has been made, but this one began from another, predicted structure, and needn't have the same arrangement of atoms.", "r²SCAN puts Cu's and Ag's filled d levels too high, so such a compound's gap is typically 0.8 to 1.5 eV too narrow, and can close."], "caution": "Some of these results are doubtful; see the notes after them.", "structure": {"cell": {"a": 6.909, "b": 6.994, "c": 6.954, "alpha": 83.54, "beta": 61.82, "gamma": 84.84}, "sites": [["Ag", "2i", 0.1288, 0.1788, 0.2358], ["Ag", "2i", 0.2657, 0.3603, 0.6991], ["S", "2i", 0.2355, 0.6666, 0.2477], ["S", "2i", 0.3606, 0.8484, 0.8064], ["O", "2i", 0.1061, 0.5267, 0.222], ["O", "2i", 0.1028, 0.8354, 0.3484], ["O", "2i", 0.2119, 0.7239, 0.7922], ["O", "2i", 0.2635, 0.0359, 0.8821], ["O", "2i", 0.3766, 0.5826, 0.3388], ["O", "2i", 0.418, 0.7402, 0.0024], ["O", "2i", 0.4191, 0.1485, 0.3744]], "relaxed_in": "r²SCAN", "starting_structure": "a calculated one from the Alexandria database"}, "values": {"filled_shells": {"Ag 4d": {"electrons_per_atom": 9.9, "centre_eV": -1.08, "lower_mark_eV": -2.6, "upper_mark_eV": -0.4}, "S 3p": {"electrons_per_atom": 1.1, "centre_eV": -7.04, "lower_mark_eV": -8.5, "upper_mark_eV": -3.8}, "O 2p": {"electrons_per_atom": 4.7, "centre_eV": -4.28, "lower_mark_eV": -7.8, "upper_mark_eV": -1.7}}, "shares_within_0.3_eV_of_the_valence_band_top_percent": {"Ag 4d": 69, "O 2p": 28, "S 3p": 1, "the rest": 2}, "shares_within_0.3_eV_of_the_conduction_band_bottom_percent": {"O 2p": 4, "Ag 4d": 1, "the rest": 95}, "shares_of_the_highest_filled_state_percent": {"Ag 4d": 66, "O 2p": 32, "the rest": 2}, "shares_of_the_lowest_empty_state_percent": {"O 2p": 2, "Ag 4d": 1, "the rest": 97}}, "ground_state": {"method": "r²SCAN", "program": "our DFT code", "energy_above_hull_meV_per_atom": 0, "magnetic_order": "none"}, "notes_on_the_results": {"notes": ["The rest of the states lies in shells that aren't named, such as most elements' outer s, or in no orbital, as between the atoms. At the conduction-band bottom it is so large that the named shells are a poor description. Most metals' empty p shells aren't projected on, so their neighbours' counts and shares take in part of that weight."]}, "run_times": {"this_property": ["Our DFT code, r²SCAN single point with density of states (22 atoms, 4×4×4 k-mesh, 648-point k-mesh for the density of states): 43 s on 16 vCPUs (AMD EPYC)."]}}